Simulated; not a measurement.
{"formula": "Pt2P", "space_group": "Cmc2_1", "property": "relaxed structure and formation energy", "method": {"name": "r²SCAN", "program": "our DFT code", "known_error": "On compounds other than oxides and halides in our tests, it missed measured formation enthalpies by 0.06 eV per atom and volumes by 1.6% on average. Its competing phases and elements may have used any of our builds. Put on one zero, their energies agreed within 0.13 meV per atom in nine of ten, but about one magnetic run in fifty ended in another state."}, "notes": ["DFT took every step of the relaxation. No distortion of lower symmetry was looked for, except any that an order of spins or orbitals brings, so the crystal may be unstable against one.", "The values with spin–orbit coupling rest on a further run, with no atom moved. All the others leave it out. In our tests on six compounds, our DFT code and VASP differed by 0.01 eV per atom on average in the coupling's effect on the formation energy.", "The hull is built from a list of measured and predicted phases of these elements, in the same method. Most of those were relaxed by a learned potential and then loosely by DFT, which in a few left the potential's cell as it was.", "In our tests the cohesive energies of 22 transition metals missed by 0.4 eV per atom on average, and a compound carries its elements' errors in proportion.", "The states at the Fermi level are averaged over about 0.1 eV.", "A label such as Pt1 counts that element's sites, in the structure's order.", "The formation energy is relative to fcc Pt and black P (measured enthalpies usually start from red P or else from white P, which lies higher)."], "caution": "Some of these results are doubtful; see the notes after them.", "values": {"formation_energy_eV_per_atom": -0.357, "energy_above_hull_meV_per_atom": 131, "cohesive_energy_eV_per_atom": 5.27, "band_gap_eV": 0.0, "states_at_fermi_level_per_eV_per_atom": 0.25, "unenhanced_sommerfeld_coefficient_mJ_per_K2_per_mol_of_atoms": 0.58, "density_g_per_cm3": 15.16, "volume_Å3_per_atom": 15.38, "magnetic_order": "none", "formation_energy_with_spin_orbit_eV_per_atom": -0.321, "band_gap_with_spin_orbit_eV": 0.0, "states_at_fermi_level_with_spin_orbit_per_eV_per_atom": 0.25, "dimensions_of_bonding": 3, "is_polar": true, "nearest_neighbours_Å": {"Pt–P": 2.26}, "neighbours": {"Pt1": "4 P (2 at 2.38 and 2 at 2.66 Å, the nearest two 96° apart) and 6 Pt (2 at 2.85, 2 at 2.86 and 2 at 2.92 Å)", "Pt2": "3 P (1 at 2.31 and 2 at 2.42 Å) and 5 Pt (2 at 2.73, 1 at 2.74 and 2 at 3.06 Å)", "Pt3": "4 P (1 at 2.37, 2 at 2.44 and 1 at 2.64 Å) and 6 Pt at 2.74 to 3.06 Å", "Pt4": "2 P at 2.26 and 2.42 Å (91° apart) and 7 Pt at 2.73 to 2.92 Å", "P1": "6 Pt at 2.31 to 2.64 Å", "P2": "7 Pt at 2.26 to 2.66 Å"}, "lowest_mixture_of_other_formulas": [{"formula": "Pt5P2", "space_group": "C2/c", "share_of_atoms": 0.875, "formation_energy_eV_per_atom": -0.445, "structure_is_from": "the Materials Project"}, {"formula": "PtP2", "space_group": "Pa-3", "share_of_atoms": 0.125, "formation_energy_eV_per_atom": -0.794, "structure_is_from": "the Materials Project"}], "energy_above_that_mixture_meV_per_atom": 131, "lower_form_from_a_second_start": {"space_group": "Cmc2_1", "cell": {"a": 3.739, "b": 22.127, "c": 4.693}, "sites": [["Pt", "4a", 0, 0.0273, 0.0817], ["Pt", "4a", 0, 0.1385, 0.3843], ["Pt", "4a", 0, 0.3091, 0.5], ["Pt", "4a", 0, 0.4268, 0.182], ["P", "4a", 0, 0.214, 0.7143], ["P", "4a", 0, 0.4127, 0.6835]]}}, "structure": {"cell": {"a": 3.523, "b": 17.95, "c": 5.838}, "sites": [["Pt", "4a", 0, 0.0382, 0], ["Pt", "4a", 0, 0.1889, 0.4973], ["Pt", "4a", 0, 0.3392, 0.5772], ["Pt", "4a", 0, 0.4172, 0.1413], ["P", "4a", 0, 0.228, 0.8734], ["P", "4a", 0, 0.455, 0.7721]], "relaxed_in": "r²SCAN", "before_relaxation": {"source": "a guess, made by putting other elements into a known structure and scaling its cell", "space_group": "Cmc2_1", "cell": {"a": 3.259, "b": 16.915, "c": 6.604}, "sites": [["Pt", "4a", 0, 0.0356, 0], ["Pt", "4a", 0, 0.173, 0.393], ["Pt", "4a", 0, 0.3276, 0.542], ["Pt", "4a", 0, 0.4108, 0.1647], ["P", "4a", 0, 0.2073, 0.7744], ["P", "4a", 0, 0.4433, 0.8116]]}}, "notes_on_the_results": {"notes": ["The crystal's relaxation moved far from the starting structure.", "Through its 2 to 4 P, each Pt shares a face with 0 to 1 Pt, edges with 0 to 6 Pt, and corners with 8 to 18 Pt (Pt–P–Pt 68 to 143°).", "Started from a learned potential's guess instead, DFT relaxes the crystal into another form, with space group Cmc2_1 and 16.18 Å³ per atom, which is 71 meV per atom lower, and which the energy above the hull doesn't count.", "Neighbours in that form: Pt1 has 2 P at 2.34 Å (106° apart) and 7 Pt (2 at 2.64, 3 at 2.84 and 2 at 2.94 Å). Pt2 has 3 P (1 at 2.28 and 2 at 2.38 Å) and 5 Pt (2 at 2.74 and 3 at 2.84 Å) [PtP₃ trigonal plane]. Pt3 has 4 P (1 at 2.33, 2 at 2.36 and 1 at 2.45 Å) and 3 Pt (2 at 2.84 and 1 at 3.00 Å) [PtP₄, with angles of 93, 105, 114 and 134°]. Pt4 has 2 P at 2.36 and 2.37 Å (165° apart) and 7 Pt at 2.74 to 3.00 Å. P1 has 4 Pt (1 at 2.28, 1 at 2.33 and 2 at 2.36 Å) [PPt₄ tetrahedron, angles 103 to 116°]. P2 has 7 Pt at 2.34 to 2.45 Å.", "The other values and the later notes are of the crystal, and not of that form.", "No other structure of this formula was found to lie lower.", "No lower state came from starting with parallel spins.", "Its electrons could fill whole bands, but these overlap the next by at least 1.08 eV."]}, "run_times": {"relaxation_and_ground_state": ["The learned potential PET-MAD, first guess at the structure, which DFT may not use (12 atoms): 12 s on 4 vCPUs (AMD EPYC).", "Our DFT code, r²SCAN single point, 11 runs (12 atoms): from 12 s (200 k-points, light settings) to 35 s (200 k-points, spin-polarised, light settings) on 4 vCPUs, summing to 4.5 min.", "Our DFT code, r²SCAN single point, 6 runs: from 12 s (12 atoms, 160 k-points, spin-polarised, light settings) to 62 s (24 atoms, 144 k-points, spin-polarised, light settings) on 16 vCPUs (AMD EPYC), summing to 2.9 min.", "Our DFT code, r²SCAN relaxation, 4 runs (12 atoms): from 7 s (135 k-points, 3 steps) to 23 s (480 k-points, 6 steps) on 16 vCPUs, summing to 63 s.", "Our DFT code, r²SCAN relaxation (12 atoms, 80 k-points, 9 steps): 46 s on 4 vCPUs (Intel Xeon).", "Our DFT code, r²SCAN single point with band energies (12 atoms, 288 k-points, bands at 228 k-points): 23 s on 16 vCPUs (AMD EPYC).", "Our DFT code, r²SCAN single point with density of states (12 atoms, 135 k-points, 1,080-point k-mesh for the density of states): 17 s on 16 vCPUs (Intel Xeon).", "Our DFT code, r²SCAN+SOC single point with density of states (12 atoms, 135 k-points, 1,080-point k-mesh for the density of states): 45 s on 16 vCPUs (AMD EPYC).", "Together these used 1.8 vCPU-hours."]}}